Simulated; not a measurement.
{"formula": "PbVO3Cl", "space_group": "Pnma", "property": "electric field gradients and quadrupole couplings", "method": {"name": "r²SCAN+rVV10", "program": "dft", "known_error": "In our tests on 74 crystals, 83 quadrupole couplings of various elements lay typically 10% from the measured ones, and within 25% four times in five, though small ones can be far off."}, "notes": ["The gradients are for atoms at rest. Vzz is the tensor's principal value of largest size. A coupling is the size of eQVzz/h, for the isotope's tabulated quadrupole moment Q (Stone, IAEA, INDC(NDS)-0833, 2021). A site's number counts its element's sites in the structure's order.", "Spin–orbit coupling is left out, which can move the gradients at and beside Pb. In our tests it moved some heavy elements' by next to nothing, and Bi's in Bi₂Se₃ by over half.", "We haven't compared a gradient at Pb with measurement, so the known error doesn't cover it.", "The remaining notes are on the crystal's structure and ground state.", "In our tests on thirteen oxides of pentavalent V, the gap in r²SCAN was from 13% narrower than the measured one to 30% wider, and more often wider."], "structure": {"cell": {"a": 10.026, "b": 5.247, "c": 7.093}, "sites": [["Pb", "4c", 0.1743, 0.25, 0.1051], ["V", "4c", 0.0287, 0.25, 0.5684], ["O", "4c", 0.1404, 0.25, 0.7313], ["O", "8d", 0.0894, 0.0061, 0.3875], ["Cl", "4c", 0.3951, 0.25, 0.4461]], "relaxed_in": "r²SCAN+rVV10", "starting_structure": "a measured one from the Crystallography Open Database"}, "values": {"sites": {"Pb": {"Vzz_1e21_V_per_m2": -4.95, "asymmetry": 0.25}, "V": {"Vzz_1e21_V_per_m2": 2.23, "asymmetry": 0.27, "isotope": "51V", "quadrupole_coupling_size_MHz": 2.8, "highest_NQR_line_MHz": 0.596}, "O1": {"Vzz_1e21_V_per_m2": 0.87, "asymmetry": 0.18, "isotope": "17O", "quadrupole_coupling_size_MHz": 0.536, "highest_NQR_line_MHz": 0.16}, "O2": {"Vzz_1e21_V_per_m2": -3.89, "asymmetry": 0.13, "isotope": "17O", "quadrupole_coupling_size_MHz": 2.41, "highest_NQR_line_MHz": 0.72}, "Cl": {"Vzz_1e21_V_per_m2": -3.8, "asymmetry": 0.74, "Vzz_axis": "at 89° to its shortest bond (to Pb)", "isotope": "35Cl", "quadrupole_coupling_size_MHz": 7.52, "highest_NQR_line_MHz": 4.09}}}, "ground_state": {"method": "r²SCAN+rVV10", "program": "dft", "energy_above_hull_meV_per_atom": 0, "magnetic_order": "none"}, "notes_on_the_results": {"notes": ["By Löwdin's projections, Cl's p orbital along the axis of Vzz holds 1.88 electrons, and the two across it 1.78 each on average. These counts move charge from anions to cations, so they compare only between sites with like neighbours, and to about 0.03 electron. In our tests an imbalance of under 0.2 electron followed the gradient poorly."]}, "run_times": {"this_property": ["r²SCAN+rVV10 single point with electric field gradients (24 atoms, 108 k-points): 18 s on 16 vCPUs (AMD EPYC).", "r²SCAN+rVV10 single point (24 atoms, 108 k-points): 17 s on 16 vCPUs (AMD EPYC).", "Together these used 9.3 vCPU-minutes."]}}